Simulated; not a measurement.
{"formula": "CoAlPaO6", "space_group": "P312", "property": "magnetic ground state among collinear orders", "method": {"name": "r²SCAN+U (U = 2.3 eV on Co)", "program": "dft", "known_error": "On oxides and halides with a U in our tests, it told rightly whether a magnet has a net moment or is an antiferromagnet in 158 of 184, missed measured ordered moments by 0.3 μB on average, and gave an order to 10 of 11 that really have none."}, "notes": ["The moments are spins alone, and a site's is that within a sphere whose radius is about 0.4 of its atom's shortest bond.", "The values with spin–orbit coupling rest on a further run, with no atom moved and the spins started along c. All the others leave it out.", "Few compounds of Pa have been made, so a missing competing phase is likelier than usual.", "In our tests on oxides, the gap in r²SCAN with a U missed measured ones by 0.5 eV on average, and was about as often too wide as too narrow."], "caution": "Some of these results are doubtful; see the notes after them.", "values": {"magnetic_order": "antiferromagnetic", "kind_of_order_is_decided_in_this_method": true, "net_moment_μB_per_formula_unit": 0.0, "site_moments_μB": {"Co": [1.0, -1.0]}, "with_spin_orbit": {"sizes_of_spin_moments_μB": {"Co": 1.0}}, "without_it_on_the_same_k_points": {"sizes_of_spin_moments_μB": {"Co": 1.0}}, "list_of_orders": [{"order": "the ground state's order (spins opposed in all of the Co–Co pairs at 4.73 Å and 2/3 at 4.87 Å)", "energy_meV_per_magnetic_atom": -3.3}, {"order": "spins opposed in half of the Co–Co pairs at 4.73 Å and 2/3 at 4.87 Å", "energy_meV_per_magnetic_atom": -2.3}, {"order": "spins opposed in all of the Co–Co pairs at 4.73 Å and none at 4.87 Å", "energy_meV_per_magnetic_atom": -2.1}, {"order": "spins opposed in none of the Co–Co pairs at 4.73 Å and 2/3 at 4.87 Å", "energy_meV_per_magnetic_atom": -1.3}, {"order": "parallel spins", "energy_meV_per_magnetic_atom": 0}]}, "structure": {"cell": {"a": 4.873, "c": 4.733}, "sites": [["Co", "1a", 0, 0, 0], ["Al", "1c", "1/3", "2/3", 0], ["Pa", "1f", "2/3", "1/3", 0.5], ["O", "6l", 0.0228, 0.3305, 0.7815]], "relaxed_in": "r²SCAN+U (U = 2.3 eV on Co)", "starting_structure": "a calculated one from the Alexandria database"}, "ground_state": {"method": "r²SCAN+U", "program": "dft", "energy_above_hull_meV_per_atom": 61}, "notes_on_the_results": {"notes": ["By their coarse meshes of k-points, the list's energies can be several meV off.", "Spins are opposed in all of the Co–Co pairs at 4.73 Å and in 2/3 at 4.87 Å. The spins form alternating (101) layers, 3.1 Å apart.", "This is the lowest state found from 11 collinear starts. The list's distances and energies, per Co, are from rougher runs with fewer k-points, on the structure relaxed from parallel spins. With the full k-points, and relaxed only where that promised a gain, this state lies 3.2 meV per Co below parallel spins. Relaxing this order promised next to no gain, so its structure is the one to which the parallel start relaxed. The list leaves out the state without moments, which lies at +510.", "The electrons with a U may settle in several states, and this is the lowest that a search found in this cell."]}}